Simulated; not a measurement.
{"formula": "La2Ni4PtAs3", "space_group": "P-4m2", "property": "optical response and colour of a metal", "method": {"name": "r²SCAN", "program": "dft", "known_error": "In our tests on 21 metals, its reflectance near 633 nm missed the measured one by 4 percentage points in the median, but by 19 to 28 in copper, TiN and AuAl₂, and in an earlier test by 38 in VN."}, "notes": ["The spectrum is that of independent particles, without local fields or spin–orbit coupling. The free electrons' damping isn't calculated, but taken as 0.1 eV. The transitions between bands are smeared by 0.1 eV, and their lifetimes, which would smooth peaks and dips, are left out.", "A reflectance is a flat surface's at normal incidence, and the colour is that of its mirror reflection in daylight. They and ε are means over polarisations. The film is free-standing and has that mean ε, and the sunlight is AM1.5G. The sphere is far smaller than the wavelength, and a value for a range is a mean over photon energy.", "r²SCAN misplaces the f levels of La, so the transitions from or to them are unreliable.", "The lowest plasmon is taken as the first energy at which ε₁ rises through zero with an ε₂ under 2, or under 5 if that zero is sharp. The strongest peak of energy loss can lie far higher. Over 8 eV ε₁ often grazes zero, so the plasmon can be many eV wide, and another zero could have counted. Its energy hasn't been tested against measurement."], "structure": {"cell": {"a": 4.201, "c": 9.682}, "sites": [["La", "2g", 0, 0.5, 0.248], ["Ni", "1a", 0, 0, 0], ["Ni", "1b", 0.5, 0.5, 0], ["Ni", "2g", 0, 0.5, 0.6324], ["Pt", "1c", 0.5, 0.5, 0.5], ["As", "1d", 0, 0, 0.5], ["As", "2g", 0, 0.5, 0.8754]], "relaxed_in": "r²SCAN", "starting_structure": "a calculated one from the Alexandria database"}, "values": {"unscreened_plasma_energy_of_free_electrons_eV": 3.26, "least_unscreened_plasma_energy_over_polarisations_eV": 2.14, "polarisation_of_plasmon_and_onset": "across c", "lowest_plasmon_eV": 14.28, "interband_onset_eV": null, "reflectance_percent": {"450 nm": 42, "550 nm": 45, "633 nm": 50, "650 nm": 51}, "permittivity_at_633_nm": {"ε1": -0.96, "ε2": 16}, "interband_ε2": {"0.5 eV": 46, "0.75 eV": 24, "1 eV": 22, "1.25 eV": 30, "1.5 eV": 24, "2 eV": 15, "3 eV": 10, "5 eV": 8.4}, "plasmonic_quality_−ε1/ε2_at_633_nm": 0.06, "colour_CIELAB": {"L*": 74, "a*": 1, "b*": 4, "C*": 5}, "sunlight_absorbed_by_an_opaque_piece_percent": 47, "daylight_through_a_10_nm_film_percent": 32, "width_of_hyperbolic_range_eV": 0.0, "absorption_of_a_small_sphere_in_water_um2_per_um3": {"400 to 700 nm": 18, "700 to 1350 nm": 5.8}, "mean_interband_ε2_from_800_to_2500_nm": 27}, "ground_state": {"method": "r²SCAN", "program": "dft", "energy_above_hull_meV_per_atom": 79, "magnetic_order": "none"}, "notes_on_the_results": {"notes": ["The free electrons' plasma energy is 3.26 eV (3.7 across c and 2.1 along c). The plasmon is given for light polarised across c, where the crystal conducts best. That polarisation's ε₁ first rises through zero at 0.91 eV, but with an ε₂ of 22 that is too damped to count as a plasmon. The lowest zero that is sharp, or has little loss, is the plasmon at 14.28 eV.", "Up to 8 eV, the mean ε₂ of the transitions between bands has a local peak of 29 at 1.3 eV. For light polarised across c, the ε₂ of the transitions between bands is already over 1 at 0.3 eV, the lowest energy that is looked at, so no onset is given. A clear window, in which it stays under 1 just above the plasmon, is looked for only where the plasmon lies under 5 eV.", "At 633 nm, depending on the polarisation, it reflects 53% across c and 45% along c, a contrast of 8 points.", "The absorption of a small sphere of it in water has no strong, clear peak between 0.5 and 5 eV, but rises to 54 μm² per μm³ by 5 eV. The sphere's plasmon needs ε₁ near −3.5 and a small ε₂.", "From 1.96 eV to 2.70 eV, ε₁ is negative for one polarisation and positive for another, and that is the widest of several such stretches. But to count as hyperbolic it has to be larger in size than ε₂ in both, and no such range is 0.05 eV wide. Within that stretch it comes nearest at 2.06 eV, where ε is −0.97 + 16i across c and 0.71 + 11i along c."]}, "run_times": {"this_property": ["r²SCAN single point with independent-particle optics (10 atoms, 384 k-points, 192-point k-mesh for the optics, 181 bands, k·p interpolation between the k-points): 1.9 min on 4 vCPUs (AMD EPYC)."]}}